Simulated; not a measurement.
{"formula": "CuZnAl", "space_group": "Pnma", "property": "orbital make-up of the electronic states", "method": {"name": "r²SCAN, with Löwdin's projections of the states", "program": "our DFT code", "known_error": "In our tests on 61 crystals, our DFT code and VASP agreed within 0.05 eV on a centre and 1 point on a share nine times in ten, but another choice of orbitals often changes a share by 10 to 60% of itself, and typically moves a centre by 0.1 eV, or by 0.3 for an early metal's d and 0.7 for a metal's p."}, "notes": ["Our DFT code projects the states on free atoms' orbitals, made orthogonal by Löwdin's method, and our own script averages over energy, so counts and shares are approximate.", "A shell's centre is the mean energy of the middle 80% of its filled states, over all its element's atoms, and its marks are the means around their 10% and 90% points. Its count includes its share of the bonds, so a formally empty shell has one too.", "In our tests against measurement (in arXiv:1505.05245 and arXiv:2007.11150), r²SCAN put the d states of Zn and Cd 1.6 to 3.2 eV too high.", "Energies are from the Fermi level, and states are counted down to −12 eV, or −17 for Zn 3d and Al 3p. A shell may have gaps between its marks, so its centre is a mean and needn't be a level. Weight in a distant band can pull a mark far out, and the centre too.", "Densities of states are of both spins, and are converged to about 5%, except beside narrow peaks and in dips. Those at the Fermi level are averaged over about 0.1 eV, so beside a steep edge they take in its tail.", "The rest of the states lies in shells that aren't named, such as most elements' outer s, or in no orbital, as between the atoms. Most metals' empty p shells aren't projected on, so their neighbours' counts and shares take in part of that weight."], "structure": {"cell": {"a": 7.924, "b": 3.753, "c": 6.026}, "sites": [["Cu", "4c", 0.109, 0.25, 0.0028], ["Zn", "4c", 0.375, 0.25, 0.2169], ["Al", "4c", 0.3743, 0.25, 0.7832]], "relaxed_in": "r²SCAN", "starting_structure": "a calculated one from the Alexandria database"}, "values": {"filled_shells": {"Cu 3d": {"electrons_per_atom": 9.7, "centre_eV": -3.89, "lower_mark_eV": -4.9, "upper_mark_eV": -2.9}, "Zn 3d": {"electrons_per_atom": 9.9, "centre_eV": -7.67, "lower_mark_eV": -7.9, "upper_mark_eV": -7.2}, "Al 3p": {"electrons_per_atom": 2.8, "centre_eV": -3.39, "lower_mark_eV": -7.7, "upper_mark_eV": -0.6}}, "states_at_the_fermi_level_per_eV_per_atom": 0.28, "mean_states_per_eV_per_atom_in_ranges_from_the_fermi_level": {"−1.5 to 0 eV": 0.33, "−0.3 to 0 eV": 0.28, "0 to 0.3 eV": 0.29, "0 to 1.5 eV": 0.24}, "shares_at_the_fermi_level_percent": {"Al 3p": 57, "Cu 3d": 8, "Zn 3d": 1, "the rest": 34}, "states_at_the_fermi_level_per_eV_per_atom_of_its_element": {"Cu 3d": 0.07, "Zn 3d": 0.011, "Al 3p": 0.48}}, "ground_state": {"method": "r²SCAN", "program": "our DFT code", "energy_above_hull_meV_per_atom": 87, "magnetic_order": "none"}, "notes_on_the_results": {"notes": ["Within 1.5 eV of the Fermi level the density of states, per eV and atom and averaged over about 0.1 eV, is highest (0.42) at the lower end of that range. Within 1.5 eV of the Fermi level it is lowest (0.21) at +1.25 eV."]}, "run_times": {"this_property": ["Our DFT code, r²SCAN single point with density of states (12 atoms, 300 k-points, 1,782-point k-mesh for the density of states): 34 s on 16 vCPUs (Intel Xeon)."]}}